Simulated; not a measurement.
{"formula": "La2Ti2O7", "space_group": "Fd-3m", "property": "phonon spectrum", "method": {"name": "harmonic phonons by finite displacements in r²SCAN", "program": "Our DFT code for the forces and phonopy 4.13 for the interpolation, with our own scripts for the force constants and sums", "known_error": "In our tests of r²SCAN, 11 of 136 crystals with a measured structure had an imaginary mode, and in 7 crystals whose lowest mode was at 20i to 73i cm⁻¹, VASP's lay within 9 cm⁻¹ of it."}, "notes": ["The force constants are from frozen waves at 3 distinct wavevectors, on a superlattice that is at least 14 Å across.", "The LO–TO splitting is from Born charges and ε∞ found by perturbation theory in our DFT code with r²SCAN.", "The zone's boundary is listed only where a wave doubles the cell.", "The dispersion's lines are in the reciprocal axes of the conventional cell, and run from Γ up to the wave that doubles the primitive cell. A point with * is interpolated, which is least sure for the lowest branches, and can make a real mode imaginary. At ζ = 0 the longitudinal modes have their shift for that direction. A mode with * that lies below the lowest calculated one may be the interpolation's own error.", "A negative frequency is an imaginary one.", "The remaining notes are on the crystal's structure and ground state.", "In a wide-gap oxide of Ti, V, Nb, Ta, Mo or W, the gap in r²SCAN is typically 0 to 15% below the measured edge of absorption, by our tests."], "caution": "Some of these results are doubtful; see the notes after them.", "values": {"has_imaginary_modes": true, "most_imaginary_frequency_cm-1": -98, "most_imaginary_at": "L", "highest_frequency_cm-1": 740, "optical_frequencies_at_gamma_cm-1": [-97, -97, -97, -97, -97, -97, 35, 35, 35, 91, 91, 127, 127, 127, 146, 146, 146, 202, 202, 261, 261, 261, 266, 266, 266, 270, 270, 270, 275, 301, 301, 301, 305, 305, 326, 332, 332, 332, 408, 408, 408, 422, 422, 422, 430, 434, 434, 468, 468, 468, 493, 493, 493, 495, 495, 495, 495, 556, 556, 556, 716, 716, 716], "frequencies_at_zone_boundary_cm-1": {"L": [-98, -93, -93, 37, 63, 63, 73, 73, 89, 89, 110, 129, 129, 173, 173, 179, 208, 208, 210, 213, 213, 220, 226, 237, 237, 261, 261, 276, 279, 279, 285, 285, 308, 315, 315, 315, 315, 332, 332, 350, 376, 376, 384, 384, 405, 414, 414, 415, 426, 433, 445, 445, 469, 492, 504, 504, 506, 506, 544, 563, 563, 576, 642, 720, 720, 733], "X": [-96, -96, 51, 51, 67, 67, 81, 81, 116, 116, 123, 123, 180, 180, 209, 209, 215, 215, 227, 227, 230, 230, 231, 231, 241, 241, 261, 261, 261, 261, 296, 296, 318, 318, 320, 320, 323, 323, 351, 351, 354, 354, 385, 385, 393, 393, 412, 412, 421, 421, 439, 439, 483, 483, 501, 501, 510, 510, 558, 558, 575, 575, 687, 687, 728, 728]}, "dispersion_cm-1": {"(ζ, 0, 0)": {"ζ = 0": [-97, -97, -97, -97, -97, 0, 0, 0, 35, 35, 35, 79, 91, 91, 127, 127, 138, 146, 146, 202, 202, 256, 261, 261, 266, 266, 266, 270, 270, 270, 275, 301, 301, 301, 305, 305, 321, 326, 332, 332, 386, 408, 408, 422, 422, 422, 430, 434, 434, 468, 468, 468, 492, 493, 493, 495, 495, 495, 495, 556, 556, 556, 670, 716, 716, 716], "ζ = 1/2*": [-98, -98, 37, 41, 41, 58, 58, 85, 90, 105, 117, 127, 127, 138, 138, 142, 167, 170, 170, 207, 219, 225, 225, 241, 251, 251, 252, 275, 276, 288, 289, 296, 296, 309, 309, 316, 323, 331, 331, 333, 391, 394, 401, 411, 411, 414, 414, 420, 436, 436, 443, 450, 476, 491, 498, 498, 503, 503, 542, 558, 558, 569, 668, 711, 721, 721], "ζ = 1": [-96, -96, 51, 51, 67, 67, 81, 81, 116, 116, 123, 123, 180, 180, 209, 209, 215, 215, 227, 227, 230, 230, 231, 231, 241, 241, 261, 261, 261, 261, 296, 296, 318, 318, 320, 320, 323, 323, 351, 351, 354, 354, 385, 385, 393, 393, 412, 412, 421, 421, 439, 439, 483, 483, 501, 501, 510, 510, 558, 558, 575, 575, 687, 687, 728, 728]}, "(ζ, ζ, 0)": {"ζ = 0": [-97, -97, -97, -97, -97, 0, 0, 0, 35, 35, 35, 79, 91, 91, 127, 127, 138, 146, 146, 202, 202, 256, 261, 261, 266, 266, 266, 270, 270, 270, 275, 301, 301, 301, 305, 305, 321, 326, 332, 332, 386, 408, 408, 422, 422, 422, 430, 434, 434, 468, 468, 468, 492, 493, 493, 495, 495, 495, 495, 556, 556, 556, 670, 716, 716, 716], "ζ = 1/2*": [-94, 39, 51, 61, 65, 67, 74, 77, 93, 109, 129, 132, 142, 156, 157, 182, 185, 193, 206, 212, 221, 224, 229, 230, 244, 248, 255, 259, 276, 280, 286, 294, 295, 301, 310, 325, 325, 335, 338, 343, 359, 369, 403, 406, 411, 412, 420, 421, 422, 425, 436, 441, 472, 490, 503, 504, 505, 506, 546, 563, 567, 570, 654, 706, 721, 737], "ζ = 1": [-96, -96, 51, 51, 67, 67, 81, 81, 116, 116, 123, 123, 180, 180, 209, 209, 215, 215, 227, 227, 230, 230, 231, 231, 241, 241, 261, 261, 261, 261, 296, 296, 318, 318, 320, 320, 323, 323, 351, 351, 354, 354, 385, 385, 393, 393, 412, 412, 421, 421, 439, 439, 483, 483, 501, 501, 510, 510, 558, 558, 575, 575, 687, 687, 728, 728]}, "(ζ, ζ, ζ)": {"ζ = 0": [-97, -97, -97, -97, -97, 0, 0, 0, 35, 35, 35, 79, 91, 91, 127, 127, 138, 146, 146, 202, 202, 256, 261, 261, 266, 266, 266, 270, 270, 270, 275, 301, 301, 301, 305, 305, 321, 326, 332, 332, 386, 408, 408, 422, 422, 422, 430, 434, 434, 468, 468, 468, 492, 493, 493, 495, 495, 495, 495, 556, 556, 556, 670, 716, 716, 716], "ζ = 1/4*": [-97, -94, -94, 36, 49, 49, 54, 54, 84, 87, 87, 125, 125, 130, 136, 136, 160, 160, 163, 208, 208, 228, 228, 235, 249, 263, 263, 265, 288, 288, 293, 297, 298, 298, 313, 313, 313, 335, 336, 336, 394, 394, 398, 410, 410, 421, 424, 424, 426, 452, 453, 453, 469, 494, 499, 499, 501, 501, 530, 560, 560, 564, 657, 718, 718, 725], "ζ = 1/2": [-98, -93, -93, 37, 63, 63, 73, 73, 89, 89, 110, 129, 129, 173, 173, 179, 208, 208, 210, 213, 213, 220, 226, 237, 237, 261, 261, 276, 279, 279, 285, 285, 308, 315, 315, 315, 315, 332, 332, 350, 376, 376, 384, 384, 405, 414, 414, 415, 426, 433, 445, 445, 469, 492, 504, 504, 506, 506, 544, 563, 563, 576, 642, 720, 720, 733]}}, "density_of_states": {"bin_width_cm-1": 40, "percent_of_modes": [1, 8, 4, 5, 6, 10, 8, 10, 7, 4, 11, 3, 8, 2, 4, 0, 2, 2, 3], "percent_imaginary": 2.9}, "mean_frequency_cm-1": null, "zero_point_energy_meV_per_atom": null, "vibrational_entropy_J_per_K_mol_atoms": null, "isochoric_heat_capacity_J_per_K_mol_atoms": null}, "structure": {"origin_choice": 2, "cell": {"a": 10.428}, "sites": [["La", "16c", 0, 0, 0], ["Ti", "16d", 0.5, 0.5, 0.5], ["O", "8a", 0.125, 0.125, 0.125], ["O", "48f", 0.428, 0.125, 0.125]], "relaxed_in": "r²SCAN", "starting_structure": "a calculated one from the Open Quantum Materials Database"}, "ground_state": {"method": "r²SCAN", "program": "our DFT code", "energy_above_hull_meV_per_atom": 62, "magnetic_order": "none"}, "notes_on_the_results": {"notes": ["There are imaginary modes at 3 of the 3 wavevectors that were calculated. The lowest calculated mode is 98i cm⁻¹ at L. It has 98% of its kinetic energy on Ti, and moves the atoms mostly across the wavevector. Ti moves furthest. So the crystal would distort at 0 K, unless zero-point motion prevents it. Heat can make such a structure stable, which harmonic phonons can't show.", "The optical frequencies at Γ are without the shift of the longitudinal modes, which takes none above the highest.", "The sums over the modes don't count as values, since they need every mode to be real. With every imaginary mode, which is 2.9% of all, taken as a real one of the same size, the sums over the zone give a mean frequency of 318 cm⁻¹, a zero-point energy of 59.2 meV per atom, and at 298 K an entropy of 22.3 and a heat capacity of 20.0 J/(K·mol of atoms). The lowest gap in the spectrum runs from 577 to 642 cm⁻¹.", "The remaining notes are on the crystal's structure and ground state.", "The crystal lies 62 meV per atom above another structure of this formula, a measured one (COD 1001022) in space group P2_1."]}, "run_times": {"this_property": ["Our DFT code, r²SCAN single point (22 atoms, 4×4×4 k-mesh): 11 s on 4 vCPUs (AMD EPYC).", "Our DFT code, r²SCAN single point, 19 runs: from 8 s (22 atoms, 4×4×4 k-mesh) to 34 s (44 atoms, 32 k-points) on 16 vCPUs, summing to 5.9 min.", "Our DFT code, r²SCAN DFPT permittivity and Born charges with their ground state (22 atoms, 3×3×3 k-mesh, further k-points of its own for the field's response): 11 s on 16 vCPUs (AMD EPYC).", "phonopy, phonon spectrum and thermal properties from given force constants (22 atoms): 4 s on 4 vCPUs (AMD EPYC).", "phonopy, phonon density of states from given force constants (22 atoms): 2 s on 4 vCPUs (AMD EPYC).", "phonopy, phonon dispersion from given force constants (22 atoms): 1 s on 4 vCPUs (AMD EPYC).", "Together these used 99 vCPU-minutes."]}}